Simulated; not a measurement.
{"material": "amorphous SiO₂/largely crystalline HfO₂ with an oxide layer of 50% Ac and 50% Zr", "family": "dipole layers between amorphous silica and largely crystalline hafnia", "design": {"dopant": "Zr", "codopant": "Ac", "share": 50}, "added_cations_1e14_per_cm2": {"Ac": 3.63, "Zr": 3.63}, "method": "Learned potentials made this structure. NEP89 quenched the two films, and PET-MAD relaxed them, and then, with every mass set to 25 u, melted the middle of the stack at 5000 K, held it at 3200 K for 4.5 ps, cooled it to 1400 K in 9 ps and then to 100 K, and relaxed it. r²SCAN at 500 eV (PAW, Γ point, dipole correction) then relaxed it for up to 12 steps, towards 0.12 eV/Å. Atoms tagged 0 stayed where the potentials put them, and those tagged 2 moved as one body. The undoped stacks' and crystalline oxides' values were calculated beforehand in the DFT code, with the same PAW files. A threshold shift is the vacuum step of a blank, which is the same stack with a layer of HfO₂, less this stack's.", "check_against_measurements": "This method missed its check: for six elements, differences between mean shifts were 0.32 V off, where 0.25 was allowed and predicting no change gives 0.44. That supports a large change's direction, and not its size. The other quantities are unchecked. No measured shift was compared for Ac. No measured shift was compared for Zr.", "limits": "There is no silicon channel, gate metal or fixed charge, and the layer was put at the interface by hand. The potentials have no explicit long-range electrostatics. PET-MAD's energies favour large dipoles more than r²SCAN's do, so it probably exaggerates differences between layers. The slab's free faces can set its gap. The melt's height is fixed by an assumed volume for each oxide, which the added thickness mostly repeats.", "note": "This is one small glass. Its step scatters from glass to glass by 0.6 to 1.2 V, depending on the layer, so only the mean of many is a prediction. A state's shares are as the DFT code divides it among the atoms, and another division would give other shares.", "zero_of_the_shifts": "The blank only adds HfO₂ to HfO₂, which should shift nothing, yet its vacuum step lies 0.26 ± 0.05 V from that of the stack with no layer, for an unknown cause. So the zero of these shifts is unsure by about that much, and those from the blank were mostly more negative than the measured ones.", "threshold_shift_of_all_cells_V": {"mean": -0.488, "standard_error": 0.071, "cells": 126, "mean_from_the_stack_with_no_layer": -0.225}, "r2SCAN": {"vacuum_step_hafnia_less_silica_eV": -1.256, "slab_gap_eV": 3.901, "highest_filled_state_shares": {"O": 0.94, "Si": 0.0, "Hf": 0.02, "Ac": 0.02, "Zr": 0.02}, "lowest_empty_state_shares": {"O": 0.41, "Si": 0.0, "Hf": 0.59, "Ac": 0.0, "Zr": 0.0}, "threshold_shift_V": -0.159, "largest_force_left_eV_per_angstrom": 0.115, "dopants": {"Ac": {"effective_coordination_number": 7.21, "oxygen_bond_angstrom": 2.606, "share_of_its_oxygens_on_Si": 0.17, "share_of_its_oxygens_on_Hf": 0.79}, "Zr": {"effective_coordination_number": 4.78, "oxygen_bond_angstrom": 2.074, "share_of_its_oxygens_on_Si": 0.24, "share_of_its_oxygens_on_Hf": 0.71}}, "Si_O_Si_bridges": 45, "oxygens_on_one_Si": 6, "O_O_bonds": 0}, "structure_from_the_learned_potentials": {"cell_angstrom": [10.5, 10.5, 30.0], "elements": "O O O O O Si Si O Si Si Si O Si Si O O O Si O Si Si O O Si Si Si O O O O O Si O O O O O O O O Si O O O Si O O O O O O O O Si O O O Si Si O Si Si Si O Si O Si O O O O O Hf O O O Hf O Hf O O O O O O O Hf O O O Hf Hf O O O O Hf O O O O O O Hf Hf O Hf O Hf O O Hf O O Hf Hf O O Hf O Hf O Hf O Hf O Hf O O Hf O Hf O O Hf O O O O O O O Hf Hf O Ac Ac O O O O O O O Zr Ac O O O O Zr Zr O Ac Zr O", "tags": "1010110000001111001011010011000100110011101000010101110010110100101101102112222212121122122122212121111111122221112221122112111222121212212112111111111111111111111111", "positions_angstrom": [[9.9, 7.492, 10.942], [6.463, 9.793, 5.493], [8.277, 6.246, 12.528], [7.145, 3.904, 5.874], [7.057, 4.05, 12.226], [9.315, 0.835, 9.249], [5.062, 9.721, 6.331], [4.737, 3.018, 6.417], [2.286, 0.317, 6.41], [1.471, 7.931, 7.679], [6.609, 5.971, 8.766], [3.157, 4.156, 8.147], [2.034, 5.564, 12.257], [9.658, 6.01, 11.526], [1.24, 8.169, 9.266], [5.004, 3.239, 13.832], [5.326, 6.929, 8.391], [5.747, 4.28, 6.608], [2.266, 7.132, 12.561], [3.699, 2.698, 7.606], [0.303, 8.762, 10.434], [4.881, 3.128, 11.205], [3.79, 0.089, 5.774], [5.861, 2.984, 12.489], [8.681, 3.822, 6.442], [6.807, 9.943, 8.76], [9.866, 10.012, 10.014], [3.854, 8.635, 11.237], [4.597, 8.189, 6.221], [6.177, 4.528, 8.159], [0.676, 4.201, 8.786], [4.03, 2.07, 10.346], [8.748, 3.639, 8.061], [8.982, 10.395, 5.554], [0.372, 5.433, 12.417], [6.734, 6.0, 10.377], [1.889, 9.407, 7.122], [8.011, 6.479, 8.045], [9.718, 2.239, 9.991], [7.686, 0.746, 9.21], [2.161, 4.105, 9.481], [4.516, 2.015, 8.825], [6.606, 1.571, 12.497], [9.978, 0.842, 7.77], [9.97, 1.032, 6.154], [5.452, 10.163, 7.87], [8.366, 7.775, 5.731], [2.495, 2.667, 10.251], [2.732, 6.909, 7.427], [1.24, 9.316, 11.635], [0.962, 0.732, 5.546], [2.938, 9.551, 13.603], [4.286, 0.622, 11.034], [2.61, 8.682, 12.299], [9.45, 2.54, 5.794], [2.49, 1.681, 7.284], [5.522, 6.041, 12.816], [7.912, 9.303, 6.072], [5.072, 9.682, 11.229], [6.216, 9.314, 10.131], [9.066, 6.73, 6.786], [6.779, 5.609, 11.937], [4.341, 6.862, 7.082], [4.889, 5.607, 6.177], [6.748, 0.256, 13.424], [9.337, 5.275, 6.104], [9.718, 3.737, 9.344], [5.826, 9.611, 12.672], [0.046, 7.358, 7.116], [2.311, 5.227, 10.652], [9.271, 4.882, 10.424], [7.828, 9.237, 7.706], [9.608, 9.408, 22.967], [1.976, 2.471, 20.574], [3.797, 1.119, 18.745], [0.221, 0.658, 22.688], [6.94, 7.658, 24.058], [5.789, 2.408, 24.497], [4.349, 2.406, 22.978], [2.98, 9.4, 24.44], [0.59, 9.363, 16.702], [0.536, 5.908, 24.503], [7.845, 4.332, 18.157], [5.789, 5.911, 24.497], [6.354, 6.474, 15.204], [2.012, 2.418, 16.616], [6.941, 4.159, 24.063], [2.979, 5.903, 24.451], [0.616, 4.003, 18.904], [0.222, 4.156, 22.691], [9.606, 2.408, 22.97], [6.425, 7.766, 20.66], [2.943, 0.656, 22.492], [5.469, 4.156, 22.682], [2.98, 2.399, 24.456], [4.196, 8.833, 18.455], [9.607, 5.908, 22.966], [3.282, 10.204, 16.282], [0.537, 2.406, 24.507], [9.029, 0.843, 18.462], [4.914, 6.393, 20.603], [9.883, 9.58, 20.852], [10.174, 5.812, 20.973], [8.221, 0.861, 20.261], [0.094, 1.437, 16.782], [4.804, 6.375, 17.439], [2.332, 9.632, 17.968], [5.47, 7.654, 22.672], [4.352, 5.904, 22.977], [2.946, 7.644, 22.492], [8.228, 2.412, 24.435], [0.448, 7.665, 20.344], [6.537, 1.615, 19.586], [6.974, 7.152, 18.83], [1.689, 7.654, 24.077], [1.687, 4.153, 24.083], [8.197, 4.158, 22.478], [2.877, 4.733, 13.33], [6.633, 5.624, 17.224], [8.196, 0.662, 22.478], [6.937, 0.659, 24.061], [9.82, 2.007, 20.869], [2.553, 2.674, 18.531], [8.228, 9.409, 24.428], [1.323, 4.534, 20.677], [8.555, 6.212, 16.49], [0.988, 0.694, 20.625], [2.944, 4.146, 22.499], [0.538, 9.406, 24.504], [4.354, 9.404, 22.969], [8.9, 0.498, 16.015], [1.689, 0.654, 24.079], [0.654, 0.882, 14.804], [0.225, 7.659, 22.683], [9.791, 4.883, 17.655], [5.789, 9.408, 24.491], [8.229, 5.912, 24.43], [5.003, 9.242, 20.896], [8.199, 7.656, 22.476], [1.749, 9.359, 19.994], [7.333, 9.532, 20.003], [5.467, 0.658, 22.676], [8.336, 6.968, 14.698], [5.33, 10.417, 19.246], [9.607, 3.126, 16.651], [5.133, 8.722, 15.933], [7.102, 2.054, 16.939], [5.691, 4.132, 16.214], [10.045, 7.147, 18.725], [8.318, 10.337, 13.32], [2.021, 6.399, 20.346], [6.341, 10.206, 17.528], [7.87, 8.678, 15.387], [10.236, 7.842, 14.531], [4.637, 5.25, 14.523], [3.066, 1.272, 14.583], [3.202, 4.472, 19.114], [0.64, 5.636, 16.317], [6.018, 0.501, 14.852], [2.182, 7.567, 17.734], [3.664, 6.525, 19.0], [1.475, 7.267, 15.848], [3.351, 6.761, 15.183], [8.615, 8.899, 17.819], [9.759, 9.92, 14.607], [1.142, 0.949, 18.562]]}, "structure_after_r2SCAN": {"cell_angstrom": [10.5, 10.5, 30.0], "elements": "O O O O O Si Si O Si Si Si O Si Si O O O Si O Si Si O O Si Si Si O O O O O Si O O O O O O O O Si O O O Si O O O O O O O O Si O O O Si Si O Si Si Si O Si O Si O O O O O Hf O O O Hf O Hf O O O O O O O Hf O O O Hf Hf O O O O Hf O O O O O O Hf Hf O Hf O Hf O O Hf O O Hf Hf O O Hf O Hf O Hf O Hf O Hf O O Hf O Hf O O Hf O O O O O O O Hf Hf O Ac Ac O O O O O O O Zr Ac O O O O Zr Zr O Ac Zr O", "tags": "1010110000001111001011010011000100110011101000010101110010110100101101102112222212121122122122212121111111122221112221122112111222121212212112111111111111111111111111", "positions_angstrom": [[9.95, 7.445, 10.928], [6.463, 9.793, 5.493], [8.335, 6.171, 12.459], [7.145, 3.904, 5.874], [7.099, 3.998, 12.0], [9.336, 0.807, 9.261], [5.062, 9.721, 6.331], [4.737, 3.018, 6.417], [2.286, 0.317, 6.41], [1.471, 7.931, 7.679], [6.609, 5.971, 8.766], [3.157, 4.156, 8.147], [2.071, 5.433, 12.278], [9.716, 5.949, 11.487], [1.279, 8.16, 9.265], [5.17, 3.217, 13.732], [5.326, 6.929, 8.391], [5.747, 4.28, 6.608], [2.246, 7.023, 12.53], [3.699, 2.698, 7.606], [0.339, 8.727, 10.441], [4.772, 3.112, 11.175], [3.79, 0.089, 5.774], [5.901, 2.963, 12.333], [8.681, 3.822, 6.442], [6.807, 9.943, 8.76], [9.915, 9.979, 9.998], [3.879, 8.55, 11.237], [4.597, 8.189, 6.221], [6.177, 4.528, 8.159], [0.676, 4.201, 8.786], [3.976, 2.015, 10.326], [8.748, 3.639, 8.061], [8.982, 10.395, 5.554], [0.395, 5.322, 12.386], [6.773, 6.059, 10.349], [1.889, 9.407, 7.122], [8.011, 6.479, 8.045], [9.745, 2.214, 9.985], [7.707, 0.724, 9.22], [2.157, 4.066, 9.473], [4.516, 2.015, 8.825], [6.6, 1.529, 12.157], [9.978, 0.842, 7.77], [9.97, 1.032, 6.154], [5.452, 10.163, 7.87], [8.366, 7.775, 5.731], [2.434, 2.584, 10.187], [2.732, 6.909, 7.427], [1.274, 9.254, 11.658], [0.962, 0.732, 5.546], [2.993, 9.37, 13.64], [4.212, 0.557, 11.01], [2.64, 8.565, 12.31], [9.45, 2.54, 5.794], [2.49, 1.681, 7.284], [5.571, 5.973, 12.753], [7.912, 9.303, 6.072], [5.06, 9.638, 11.212], [6.203, 9.295, 10.106], [9.066, 6.73, 6.786], [6.826, 5.577, 11.878], [4.341, 6.862, 7.082], [4.889, 5.607, 6.177], [6.914, 0.307, 13.173], [9.337, 5.275, 6.104], [9.728, 3.706, 9.332], [5.881, 9.607, 12.625], [0.046, 7.358, 7.116], [2.349, 5.146, 10.66], [9.278, 4.86, 10.38], [7.828, 9.237, 7.706], [9.952, 9.482, 22.656], [2.283, 2.549, 20.263], [4.144, 1.228, 18.49], [0.564, 0.732, 22.377], [7.283, 7.732, 23.747], [6.132, 2.482, 24.186], [4.692, 2.48, 22.667], [3.324, 9.474, 24.129], [0.853, 9.517, 16.428], [0.88, 5.982, 24.192], [8.13, 4.352, 17.866], [6.132, 5.985, 24.186], [6.593, 6.408, 15.027], [2.25, 2.487, 16.307], [7.284, 4.233, 23.752], [3.322, 5.977, 24.14], [0.87, 4.064, 18.586], [0.565, 4.23, 22.38], [9.949, 2.482, 22.659], [6.689, 7.812, 20.377], [3.287, 0.73, 22.181], [5.812, 4.23, 22.371], [3.323, 2.473, 24.145], [4.451, 8.824, 18.182], [9.95, 5.982, 22.655], [3.576, 10.388, 16.072], [0.88, 2.48, 24.196], [9.371, 0.833, 18.153], [5.166, 6.432, 20.36], [10.176, 9.664, 20.553], [10.524, 5.896, 20.673], [8.57, 0.839, 19.954], [0.34, 1.404, 16.493], [4.914, 6.206, 17.062], [2.584, 9.689, 17.652], [5.814, 7.728, 22.361], [4.695, 5.978, 22.666], [3.29, 7.718, 22.181], [8.571, 2.486, 24.124], [0.726, 7.758, 20.038], [6.87, 1.584, 19.308], [7.056, 7.156, 18.517], [2.032, 7.728, 23.766], [2.03, 4.227, 23.772], [8.54, 4.232, 22.167], [2.902, 4.588, 13.337], [6.866, 5.651, 17.029], [8.54, 0.736, 22.167], [7.281, 0.733, 23.75], [10.125, 2.053, 20.557], [2.858, 2.734, 18.217], [8.571, 9.483, 24.117], [1.685, 4.628, 20.298], [8.781, 6.332, 16.332], [1.309, 0.784, 20.307], [3.287, 4.22, 22.188], [0.881, 9.48, 24.194], [4.697, 9.478, 22.658], [9.126, 0.488, 15.703], [2.032, 0.728, 23.768], [0.815, 0.946, 14.461], [0.568, 7.733, 22.372], [10.056, 4.86, 17.301], [6.132, 9.482, 24.18], [8.572, 5.986, 24.119], [5.298, 9.301, 20.602], [8.542, 7.73, 22.165], [2.052, 9.452, 19.694], [7.632, 9.515, 19.681], [5.81, 0.732, 22.365], [8.548, 6.979, 14.507], [5.62, 10.452, 18.924], [9.868, 3.119, 16.32], [5.318, 8.825, 15.494], [7.368, 2.08, 16.666], [5.92, 4.079, 16.068], [10.303, 7.272, 18.448], [8.476, 10.436, 12.948], [2.323, 6.536, 19.957], [6.578, 10.198, 17.216], [7.983, 8.714, 14.975], [10.4, 7.923, 14.294], [4.814, 5.226, 14.558], [3.184, 1.434, 14.309], [3.412, 4.539, 18.885], [0.829, 5.715, 15.948], [6.315, 0.632, 14.625], [2.437, 7.649, 17.362], [3.967, 6.698, 18.684], [1.701, 7.35, 15.506], [3.564, 6.8, 14.917], [8.823, 8.914, 17.463], [9.937, 9.994, 14.233], [1.467, 1.039, 18.259]]}, "run_times": ["melt and quench of 2 cells with the learned potential PET-MAD, 64 runs (166 atoms): 3,029 to 5,940 s each on 4 vCPUs (AMD EPYC, Intel Xeon).", "r²SCAN relaxation, 128 runs (166 atoms): 300 to 3,095 s each on 16 vCPUs (AMD EPYC, Intel Xeon).", "HSE06 single point, 4 runs (166 atoms): 790 to 1,558 s each on 16 vCPUs (AMD EPYC, Intel Xeon)."]}